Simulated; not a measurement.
{"series": "Core levels after adsorption of trimethylsilyl compounds, Me3SiX, on bare Ir(111)", "what_changes": "the group X", "about": "These values are gathered from the members' own records, and the series may have further members that aren't given here. A pair of members is compared in the methods that have both. The methods disagree on it if two put it in opposite orders, each by more than any stated margin, and it's otherwise too close to tell if one is within that margin. Signs are counted likewise. A percentage is null where the mean size is within the margin. Agreement between methods doesn't show that they're right.", "quantities": [{"quantity": "Si 2p3/2 binding energy from the Fermi level, in eV", "methods_and_checks": ["Plane-wave PAW DFT in VASP 6.6.1, as the difference of total energies with and without a core hole, corrected on a surface for the hole's periodic images. Each functional takes the same structure, which r²SCAN+rVV10 in our DFT code relaxed, mostly from a learned potential's proposal. Each element's binding energies are tied to one measured line, so the functionals' agreement on their size shows little, and it's their changes between members that test them. The runs have a frozen core, and on our test molecules r²SCAN's 2p shifts of Al, Si, P and S were on average 6 to 7% larger than all-electron PySCF's, by up to 0.6 eV, and some metals' were off by as large a share or more. A small shift whose initial- and final-state parts nearly cancel can be off by a larger one. A member with unlike atoms of an element gives the sort that its note names. Unless the quantity names an element, that atom can be of another element from one member to the next, as the one that binds comes first. Outside metals each face has its own zero, its vacuum level, so a change of binding energy between faces includes that of their potentials, and spectra wouldn't show it as it stands. Members can differ in their site and coverage, and their own records have the known errors."], "members": [{"member": "SiMe3Cl", "note": "2p3/2 of Si in SiMe3Cl, bonded to 3 C and Cl; its sort is unchecked against measurements", "r²SCAN": 100.98, "RPBE": 100.93, "PBEsol": 100.84}, {"member": "SiMe3(OH)", "note": "2p3/2 of Si in SiMe3(OH), bonded to O and 3 C; its sort is unchecked against measurements", "r²SCAN": 100.92, "RPBE": 100.92, "PBEsol": 100.8}, {"member": "SiMe3(OMe)", "note": "2p3/2 of Si in SiMe3(OMe), bonded to O and 3 C; its sort is unchecked against measurements", "r²SCAN": 100.8, "RPBE": 100.79, "PBEsol": 100.68}, {"member": "SiMe3(NMe2)", "note": "2p3/2 of Si in SiMe3(NMe2), bonded to N and 3 C; its sort is unchecked against measurements", "r²SCAN": 100.78, "RPBE": 100.79, "PBEsol": 100.7}, {"member": "SiMe3(NHSiMe3)", "note": "2p3/2 of Si in SiMe3(NHSiMe3) (which has no bond to the surface), bonded to N and 3 C; its sort is unchecked against measurements", "r²SCAN": 99.73, "RPBE": 99.76, "PBEsol": 99.65}], "agreement": {"margin": 0.1, "all methods": {"on_each_member's_sign": {"agree": 5, "disagree": 0}, "on_each_pair's_order": {"agree": 7, "disagree": 0, "too_close_to_tell": 3}}, "RPBE against r²SCAN": {"on_each_member's_sign": {"agree": 5, "disagree": 0}, "on_each_pair's_order": {"agree": 8, "disagree": 0, "too_close_to_tell": 2}, "mean_difference": -0.004, "mean_absolute_difference_as_percent_of_the_mean_size": 0.0, "mean_absolute_difference_in_changes_between_members_as_percent_of_their_mean_size": 6.8}, "PBEsol against r²SCAN": {"on_each_member's_sign": {"agree": 5, "disagree": 0}, "on_each_pair's_order": {"agree": 7, "disagree": 0, "too_close_to_tell": 3}, "mean_difference": -0.108, "mean_absolute_difference_as_percent_of_the_mean_size": 0.1, "mean_absolute_difference_in_changes_between_members_as_percent_of_their_mean_size": 6.1}}}, {"quantity": "shift of the named atom's line from the free molecule's, in eV", "methods_and_checks": ["Plane-wave PAW DFT in VASP 6.6.1, as the difference of total energies with and without a core hole, corrected on a surface for the hole's periodic images. Each functional takes the same structure, which r²SCAN+rVV10 in our DFT code relaxed, mostly from a learned potential's proposal. Each element's binding energies are tied to one measured line, so the functionals' agreement on their size shows little, and it's their changes between members that test them. The runs have a frozen core, and on our test molecules r²SCAN's 2p shifts of Al, Si, P and S were on average 6 to 7% larger than all-electron PySCF's, by up to 0.6 eV, and some metals' were off by as large a share or more. A small shift whose initial- and final-state parts nearly cancel can be off by a larger one. A member with unlike atoms of an element gives the sort that its note names. Unless the quantity names an element, that atom can be of another element from one member to the next, as the one that binds comes first. Outside metals each face has its own zero, its vacuum level, so a change of binding energy between faces includes that of their potentials, and spectra wouldn't show it as it stands. Members can differ in their site and coverage, and their own records have the known errors."], "members": [{"member": "SiMe3Cl", "note": "2p3/2 of Si in SiMe3Cl, bonded to 3 C and Cl; counted from free SiMe3Cl's Si bonded to 3 C and Cl; its sort is unchecked against measurements", "r²SCAN": -0.37, "RPBE": -0.53, "PBEsol": -0.41}, {"member": "SiMe3(OH)", "note": "2p3/2 of Si in SiMe3(OH), bonded to O and 3 C; counted from free SiMe3(OH)'s Si bonded to O and 3 C; its sort is unchecked against measurements", "r²SCAN": 0.01, "RPBE": -0.11, "PBEsol": -0.01}, {"member": "SiMe3(OMe)", "note": "2p3/2 of Si in SiMe3(OMe), bonded to O and 3 C; counted from free SiMe3(OMe)'s Si bonded to O and 3 C; its sort is unchecked against measurements", "r²SCAN": 0.04, "RPBE": -0.08, "PBEsol": 0.02}, {"member": "SiMe3(NMe2)", "note": "2p3/2 of Si in SiMe3(NMe2), bonded to N and 3 C; counted from free SiMe3(NMe2)'s Si bonded to N and 3 C; its sort is unchecked against measurements", "r²SCAN": 0.49, "RPBE": 0.35, "PBEsol": 0.49}, {"member": "SiMe3(NHSiMe3)", "note": "2p3/2 of Si in SiMe3(NHSiMe3) (which has no bond to the surface), bonded to N and 3 C; counted from free SiMe3(NHSiMe3)'s Si bonded to N and 3 C; its sort is unchecked against measurements", "r²SCAN": -0.61, "RPBE": -0.7, "PBEsol": -0.59}], "agreement": {"margin": 0.1, "all methods": {"on_each_member's_sign": {"agree": 3, "disagree": 0, "too_close_to_tell": 2}, "on_each_pair's_order": {"agree": 9, "disagree": 0, "too_close_to_tell": 1}}, "RPBE against r²SCAN": {"on_each_member's_sign": {"agree": 3, "disagree": 0, "too_close_to_tell": 2}, "on_each_pair's_order": {"agree": 9, "disagree": 0, "too_close_to_tell": 1}, "mean_difference": -0.126, "mean_absolute_difference_as_percent_of_the_mean_size": 41.4, "mean_absolute_difference_in_changes_between_members_as_percent_of_their_mean_size": 6.1}, "PBEsol against r²SCAN": {"on_each_member's_sign": {"agree": 3, "disagree": 0, "too_close_to_tell": 2}, "on_each_pair's_order": {"agree": 9, "disagree": 0, "too_close_to_tell": 1}, "mean_difference": -0.012, "mean_absolute_difference_as_percent_of_the_mean_size": 6.6, "mean_absolute_difference_in_changes_between_members_as_percent_of_their_mean_size": 5.4}}}, {"quantity": "C 1s binding energy from the Fermi level, in eV", "methods_and_checks": ["Plane-wave PAW DFT in VASP 6.6.1, as the difference of total energies with and without a core hole, corrected on a surface for the hole's periodic images. Each functional takes the same structure, which r²SCAN+rVV10 in our DFT code relaxed, mostly from a learned potential's proposal. Each element's binding energies are tied to one measured line, so the functionals' agreement on their size shows little, and it's their changes between members that test them. The runs have a frozen core, and on our test molecules r²SCAN's 2p shifts of Al, Si, P and S were on average 6 to 7% larger than all-electron PySCF's, by up to 0.6 eV, and some metals' were off by as large a share or more. A small shift whose initial- and final-state parts nearly cancel can be off by a larger one. A member with unlike atoms of an element gives the sort that its note names. Unless the quantity names an element, that atom can be of another element from one member to the next, as the one that binds comes first. Outside metals each face has its own zero, its vacuum level, so a change of binding energy between faces includes that of their potentials, and spectra wouldn't show it as it stands. Members can differ in their site and coverage, and their own records have the known errors."], "members": [{"member": "SiMe3Cl", "note": "1s of C in SiMe3Cl, bonded to 3 H and Si; its sort is unchecked against measurements", "r²SCAN": 283.89, "RPBE": 283.96, "PBEsol": 283.85}, {"member": "SiMe3(OH)", "note": "1s of C in SiMe3(OH), bonded to 3 H and Si; its sort is unchecked against measurements", "r²SCAN": 283.74, "RPBE": 283.84, "PBEsol": 283.72}, {"member": "SiMe3(OMe)", "note": "1s of C in SiMe3(OMe), bonded to 3 H and O; its sort is unchecked against measurements", "r²SCAN": 285.62, "RPBE": 285.58, "PBEsol": 285.48}, {"member": "SiMe3(NMe2)", "note": "1s of C in SiMe3(NMe2), bonded to 3 H and N; its sort is unchecked against measurements", "r²SCAN": 285.1, "RPBE": 285.1, "PBEsol": 285.03}, {"member": "SiMe3(NHSiMe3)", "note": "1s of C in SiMe3(NHSiMe3) (which has no bond to the surface), bonded to 3 H and Si; its own record has a doubt; its sort is unchecked against measurements. With a hole in every cell the work function is under 2 eV, so the species probably draws too many electrons.", "r²SCAN": 283.78, "RPBE": 283.96, "PBEsol": 283.79}], "agreement": {"margin": 0.1, "all methods": {"on_each_member's_sign": {"agree": 5, "disagree": 0}, "on_each_pair's_order": {"agree": 8, "disagree": 0, "too_close_to_tell": 2}}, "RPBE against r²SCAN": {"on_each_member's_sign": {"agree": 5, "disagree": 0}, "on_each_pair's_order": {"agree": 8, "disagree": 0, "too_close_to_tell": 2}, "mean_difference": 0.062, "mean_absolute_difference_as_percent_of_the_mean_size": 0.0, "mean_absolute_difference_in_changes_between_members_as_percent_of_their_mean_size": 10.6}, "PBEsol against r²SCAN": {"on_each_member's_sign": {"agree": 5, "disagree": 0}, "on_each_pair's_order": {"agree": 8, "disagree": 0, "too_close_to_tell": 2}, "mean_difference": -0.052, "mean_absolute_difference_as_percent_of_the_mean_size": 0.0, "mean_absolute_difference_in_changes_between_members_as_percent_of_their_mean_size": 6.9}}}, {"quantity": "shift from the substrate's own line, of a surface atom that the species has changed, in eV", "methods_and_checks": ["Plane-wave PAW DFT in VASP 6.6.1, as the difference of total energies with and without a core hole, corrected on a surface for the hole's periodic images. Each functional takes the same structure, which r²SCAN+rVV10 in our DFT code relaxed, mostly from a learned potential's proposal. Each element's binding energies are tied to one measured line, so the functionals' agreement on their size shows little, and it's their changes between members that test them. The runs have a frozen core, and on our test molecules r²SCAN's 2p shifts of Al, Si, P and S were on average 6 to 7% larger than all-electron PySCF's, by up to 0.6 eV, and some metals' were off by as large a share or more. A small shift whose initial- and final-state parts nearly cancel can be off by a larger one. A member with unlike atoms of an element gives the sort that its note names. Unless the quantity names an element, that atom can be of another element from one member to the next, as the one that binds comes first. Outside metals each face has its own zero, its vacuum level, so a change of binding energy between faces includes that of their potentials, and spectra wouldn't show it as it stands. Members can differ in their site and coverage, and their own records have the known errors."], "members": [{"member": "SiMe3Cl", "note": "4f7/2 of surface Ir bonded to 9 Ir, and to Cl of the species; its sort is unchecked against measurements", "r²SCAN": -0.3, "RPBE": -0.3, "PBEsol": -0.28}, {"member": "SiMe3(OH)", "note": "4f7/2 of surface Ir bonded to 9 Ir, and to O of the species; its sort is unchecked against measurements", "r²SCAN": -0.16, "RPBE": -0.18, "PBEsol": -0.16}, {"member": "SiMe3(OMe)", "note": "4f7/2 of surface Ir bonded to 9 Ir, and to O of the species; its sort is unchecked against measurements", "r²SCAN": -0.29, "RPBE": -0.31, "PBEsol": -0.28}, {"member": "SiMe3(NMe2)", "note": "4f7/2 of surface Ir bonded to 9 Ir, and to N of the species; its sort is unchecked against measurements", "r²SCAN": -0.26, "RPBE": -0.27, "PBEsol": -0.25}], "agreement": {"margin": 0.1, "all methods": {"on_each_member's_sign": {"agree": 4, "disagree": 0}, "on_each_pair's_order": {"agree": 2, "disagree": 0, "too_close_to_tell": 4}}, "RPBE against r²SCAN": {"on_each_member's_sign": {"agree": 4, "disagree": 0}, "on_each_pair's_order": {"agree": 2, "disagree": 0, "too_close_to_tell": 4}, "mean_difference": -0.0125, "mean_absolute_difference_as_percent_of_the_mean_size": 5.0, "mean_absolute_difference_in_changes_between_members_as_percent_of_their_mean_size": null}, "PBEsol against r²SCAN": {"on_each_member's_sign": {"agree": 4, "disagree": 0}, "on_each_pair's_order": {"agree": 2, "disagree": 0, "too_close_to_tell": 4}, "mean_difference": 0.01, "mean_absolute_difference_as_percent_of_the_mean_size": 4.0, "mean_absolute_difference_in_changes_between_members_as_percent_of_their_mean_size": null}}}, {"quantity": "O 1s binding energy from the Fermi level, in eV", "methods_and_checks": ["Plane-wave PAW DFT in VASP 6.6.1, as the difference of total energies with and without a core hole, corrected on a surface for the hole's periodic images. Each functional takes the same structure, which r²SCAN+rVV10 in our DFT code relaxed, mostly from a learned potential's proposal. Each element's binding energies are tied to one measured line, so the functionals' agreement on their size shows little, and it's their changes between members that test them. The runs have a frozen core, and on our test molecules r²SCAN's 2p shifts of Al, Si, P and S were on average 6 to 7% larger than all-electron PySCF's, by up to 0.6 eV, and some metals' were off by as large a share or more. A small shift whose initial- and final-state parts nearly cancel can be off by a larger one. A member with unlike atoms of an element gives the sort that its note names. Unless the quantity names an element, that atom can be of another element from one member to the next, as the one that binds comes first. Outside metals each face has its own zero, its vacuum level, so a change of binding energy between faces includes that of their potentials, and spectra wouldn't show it as it stands. Members can differ in their site and coverage, and their own records have the known errors."], "members": [{"member": "SiMe3(OH)", "note": "1s of O in SiMe3(OH), bonded to H and Si, and to Ir of the surface; its sort is unchecked against measurements", "r²SCAN": 532.17, "RPBE": 532.13, "PBEsol": 532.15}, {"member": "SiMe3(OMe)", "note": "1s of O in SiMe3(OMe), bonded to C and Si, and to Ir of the surface; its sort is unchecked against measurements", "r²SCAN": 531.9, "RPBE": 531.87, "PBEsol": 531.94}], "agreement": {"margin": 0.1, "all methods": {"on_each_member's_sign": {"agree": 2, "disagree": 0}, "on_each_pair's_order": {"agree": 1, "disagree": 0}}, "RPBE against r²SCAN": {"on_each_member's_sign": {"agree": 2, "disagree": 0}, "on_each_pair's_order": {"agree": 1, "disagree": 0}, "mean_difference": -0.035, "mean_absolute_difference_as_percent_of_the_mean_size": 0.0, "mean_absolute_difference_in_changes_between_members_as_percent_of_their_mean_size": 3.7}, "PBEsol against r²SCAN": {"on_each_member's_sign": {"agree": 2, "disagree": 0}, "on_each_pair's_order": {"agree": 1, "disagree": 0}, "mean_difference": 0.01, "mean_absolute_difference_as_percent_of_the_mean_size": 0.0, "mean_absolute_difference_in_changes_between_members_as_percent_of_their_mean_size": 22.2}}}, {"quantity": "N 1s binding energy from the Fermi level, in eV", "methods_and_checks": ["Plane-wave PAW DFT in VASP 6.6.1, as the difference of total energies with and without a core hole, corrected on a surface for the hole's periodic images. Each functional takes the same structure, which r²SCAN+rVV10 in our DFT code relaxed, mostly from a learned potential's proposal. Each element's binding energies are tied to one measured line, so the functionals' agreement on their size shows little, and it's their changes between members that test them. The runs have a frozen core, and on our test molecules r²SCAN's 2p shifts of Al, Si, P and S were on average 6 to 7% larger than all-electron PySCF's, by up to 0.6 eV, and some metals' were off by as large a share or more. A small shift whose initial- and final-state parts nearly cancel can be off by a larger one. A member with unlike atoms of an element gives the sort that its note names. Unless the quantity names an element, that atom can be of another element from one member to the next, as the one that binds comes first. Outside metals each face has its own zero, its vacuum level, so a change of binding energy between faces includes that of their potentials, and spectra wouldn't show it as it stands. Members can differ in their site and coverage, and their own records have the known errors."], "members": [{"member": "SiMe3(NMe2)", "note": "1s of N in SiMe3(NMe2), bonded to 2 C and Si, and to Ir of the surface; its sort is unchecked against measurements", "r²SCAN": 399.08, "RPBE": 399.12, "PBEsol": 399.21}, {"member": "SiMe3(NHSiMe3)", "note": "1s of N in SiMe3(NHSiMe3) (which has no bond to the surface), bonded to H and 2 Si; its sort is unchecked against measurements", "r²SCAN": 396.74, "RPBE": 396.77, "PBEsol": 396.76}], "agreement": {"margin": 0.1, "all methods": {"on_each_member's_sign": {"agree": 2, "disagree": 0}, "on_each_pair's_order": {"agree": 1, "disagree": 0}}, "RPBE against r²SCAN": {"on_each_member's_sign": {"agree": 2, "disagree": 0}, "on_each_pair's_order": {"agree": 1, "disagree": 0}, "mean_difference": 0.035, "mean_absolute_difference_as_percent_of_the_mean_size": 0.0, "mean_absolute_difference_in_changes_between_members_as_percent_of_their_mean_size": 0.4}, "PBEsol against r²SCAN": {"on_each_member's_sign": {"agree": 2, "disagree": 0}, "on_each_pair's_order": {"agree": 1, "disagree": 0}, "mean_difference": 0.075, "mean_absolute_difference_as_percent_of_the_mean_size": 0.0, "mean_absolute_difference_in_changes_between_members_as_percent_of_their_mean_size": 4.7}}}]}